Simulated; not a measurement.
{"formula": "YRu2Si2", "space_group": "I4/mmm", "property": "Raman spectrum", "method": {"name": "harmonic modes at Γ, from force constants by perturbation theory in r²SCAN", "program": "The DFT code, with our own scripts for the modes and their symmetries", "known_error": "In our tests on 8 metals, half of 23 measured Raman lines were met within 2.1%, but three were 13 to 15% off."}, "notes": ["Only a few kinds of bond are examined in naming a mode's motion, so it may also stretch others.", "The lines' areas aren't calculated.", "The k-points can move a metal's low modes far: in our tests a denser mesh raised one by half in one metal, and made a large imaginary one real in another."], "caution": "Some of these results are doubtful; see the notes after them.", "structure": {"cell": {"a": 4.166, "c": 9.533}, "sites": [["Y", "2a", 0, 0, 0], ["Ru", "4d", 0, 0.5, 0.25], ["Si", "4e", 0, 0, 0.367]], "relaxed_in": "r²SCAN", "starting_structure": "a calculated one from the Materials Project"}, "values": {"lines_allowed_by_symmetry": 4, "strongest_line_cm-1": null, "strongest_line_percent_of_area": null, "strongest_line_efficiency_1e-9_per_cm_per_sr": null, "total_efficiency_1e-9_per_cm_per_sr": null, "lines": [{"frequency_cm-1": 184, "symmetry": "B1g", "kinetic_energy_and_motion": "Ru 100%"}, {"frequency_cm-1": 209, "symmetry": "Eg", "kinetic_energy_and_motion": "Ru 80%, Si 20%"}, {"frequency_cm-1": 394, "symmetry": "A1g", "kinetic_energy_and_motion": "Si 100%"}, {"frequency_cm-1": 400, "symmetry": "Eg", "kinetic_energy_and_motion": "Si 80%, Ru 20%; stretches Ru–Si"}], "optical_modes_by_where_symmetry_allows_them": {"Raman": "A1g + B1g + 2Eg", "infrared": "2A2u + 2Eu"}}, "ground_state": {"method": "r²SCAN", "program": "dft", "energy_above_hull_meV_per_atom": 0, "magnetic_order": "none"}, "notes_on_the_results": {"notes": ["In r²SCAN the crystal has no gap, so any laser would be in resonance.", "A separate calculation of its harmonic spectrum, by frozen waves, found no imaginary mode at its own wavevectors."]}, "run_times": {"this_property": ["r²SCAN DFPT Γ-point phonons with their ground state (5 atoms, 1,152 k-points): 79 s on 16 vCPUs (AMD EPYC)."]}}